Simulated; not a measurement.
{"formula": "Sr10(PO4)6S", "space_group": "P-3", "property": "surface energy and band edges", "of": {"face": "(0 0 0 1)", "termination": "Sr, with 3 O at 0.84 Å beneath it as cut"}, "method": {"name": "r²SCAN on a slab, with HSE06 for the band edges that are marked so", "program": "dft", "known_error": "In our tests on ten faces, ionisation energies were on average 0.4 eV off in HSE06 and 0.8 in r²SCAN, and up to 1.1 and 1.7 too low (MgO), and seven faces' affinities 0.3 and 0.4 eV off on average, and up to 0.9 and 1.2; the surface energy is untested."}, "notes": ["The cut isn't flat, but goes round some atoms.", "The cut breaks 14.4 Sr–O (2.51 to 2.60 Å) bonds per nm², for the two new faces together.", "The slab is bare and stoichiometric. A learned potential (PET-OMat) chose its cut and starting positions, from which r²SCAN relaxed it, with its middle held. A reconstruction may have been missed.", "The remaining notes are on the crystal's structure and ground state.", "The gap in r²SCAN is typically 20 to 30% too narrow, by our tests."], "structure": {"cell": {"a": 9.825, "c": 7.216}, "sites": [["Sr", "2d", "1/3", "2/3", 0.0192], ["Sr", "2d", "1/3", "2/3", 0.5212], ["Sr", "6g", 0.0133, 0.2584, 0.7583], ["P", "6g", 0.0299, 0.3993, 0.2527], ["O", "6g", 0.0661, 0.312, 0.4056], ["O", "6g", 0.0999, 0.3813, 0.0694], ["O", "6g", 0.1135, 0.5778, 0.2936], ["O", "6g", 0.1495, 0.6697, 0.7613], ["S", "1a", 0, 0, 0]], "relaxed_in": "r²SCAN", "starting_structure": "a measured one from the Crystallography Open Database", "slab": {"atoms": 123, "thickness_A": 21.6, "surface_cell": {"a": 9.83, "b": 9.83, "gamma": 120.0}}}, "values": {"surface_energy_J_per_m2": 0.67, "ionisation_energy_eV": 4.05, "electron_affinity_eV": 0.15, "ionisation_energy_hse06_eV": 4.57, "electron_affinity_hse06_eV": -0.14, "tensile_surface_stress_averaged_over_directions_N_per_m": 0.4, "outer_atoms_move_out_from_slab_middle_A": {"Sr": -0.15}}, "ground_state": {"method": "r²SCAN", "program": "dft", "energy_above_hull_meV_per_atom": 0, "magnetic_order": "none"}, "run_times": {"this_property": ["The learned potential PET-OMat, first guess at the structure, which DFT may not use (41 atoms): 11 s on 4 vCPUs (AMD EPYC).", "The learned potential PET-OMat, screening and relaxations of candidate slabs, 6 runs: from 8 s (at most 128 atoms) to 21 min (at most 128 atoms, 9 faces) on 16 vCPUs, summing to 55 min.", "r²SCAN relaxation in a fixed cell, 6 runs (cell with vacuum): from 24 s (82 atoms, 4 k-points, 5 steps) to 3.5 min (246 atoms, 2 k-points, 8 steps) on 16 vCPUs (AMD EPYC), summing to 8.8 min.", "r²SCAN single point, 15 runs: from 11 s (41 atoms, 36 k-points) to 11 min (123 atoms, 30 k-points, cell with vacuum) on 16 vCPUs (AMD EPYC), summing to 26 min.", "r²SCAN single point with band energies, 3 runs (cell with vacuum): from 72 s (123 atoms, 9 k-points, bands at 6 k-points) to 6.8 min (246 atoms, 6 k-points, bands at 10 k-points) on 16 vCPUs (AMD EPYC), summing to 10 min.", "r²SCAN single point with band energies, 2 runs (41 atoms, bands at 1 k-point): 16 s (9 k-points) and 19 s (12 k-points) on 4 vCPUs (AMD EPYC).", "HSE06 single point with band energies (41 atoms, 9 k-points, bands at 1 k-point): 29 s on 16 vCPUs (AMD EPYC).", "HSE06 single point, 2 runs (82 atoms, cell with vacuum): 81 s (2 k-points) and 94 s (4 k-points) on 16 vCPUs (AMD EPYC).", "Together these used 28 vCPU-hours.", "These runs were for 4 cuts of its faces together."]}}